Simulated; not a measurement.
{"formula": "V3Ni20B6", "space_group": "Fm-3m", "property": "relaxed structure and formation energy", "method": {"name": "r²SCAN", "program": "dft", "known_error": "On magnetic metals in our tests, it missed measured formation enthalpies by 0.08 eV per atom and volumes by 2% on average. Its competing phases and elements may have used one too. Put on one zero, their energies agreed within 0.13 meV per atom in nine of ten, but about one magnetic run in fifty ended in another state."}, "notes": ["A learned potential took the relaxation's first steps, and DFT finished it. No distortion of lower symmetry was looked for, except any that an order of spins or orbitals brings, so the crystal may be unstable against one.", "The hull is built from a list of measured and predicted phases of these elements, in the same method. Most of those were relaxed by a learned potential and then loosely by DFT, which in a few left the potential's cell as it was.", "In our tests the cohesive energies of 22 transition metals missed by 0.4 eV per atom on average, and a compound carries its elements' errors in proportion.", "The states at the Fermi level are averaged over about 0.1 eV.", "A label such as V1 counts that element's sites, in the structure's order.", "The formation energy is relative to bcc V, ferromagnetic fcc Ni and α-rhombohedral B.", "Our list of phases has no other structure of this formula, so none was compared."], "caution": "Some of these results are doubtful; see the notes after them.", "values": {"formation_energy_eV_per_atom": -0.308, "energy_above_hull_meV_per_atom": 0, "cohesive_energy_eV_per_atom": 5.28, "band_gap_eV": 0.0, "states_at_fermi_level_per_eV_per_atom": 0.72, "unenhanced_sommerfeld_coefficient_mJ_per_K2_per_mol_of_atoms": 1.7, "density_g_per_cm3": 8.31, "volume_Å3_per_atom": 9.59, "magnetic_order": "ferromagnetic", "kind_of_order_is_decided_in_this_method": false, "net_moment_μB_per_formula_unit": 1.32, "dimensions_of_bonding": 3, "is_polar": false, "nearest_neighbours_Å": {"Ni–B": 2.04, "V–Ni": 2.36}, "neighbours": {"V1": "12 Ni at 2.49 Å", "V2": "16 Ni (4 at 2.36 and 12 at 2.84 Å)", "Ni1": "3 B at 2.09 Å, 1 V at 2.36 Å and 9 Ni (3 at 2.46 and 6 at 2.57 Å)", "Ni2": "2 B at 2.04 Å (150° apart), 9 Ni (1 at 2.34, 4 at 2.49 and 4 at 2.57 Å) and 3 V (1 at 2.49 and 2 at 2.84 Å)", "B": "8 Ni (4 at 2.04 and 4 at 2.09 Å) [BNi₈ square antiprism]"}, "lowest_mixture_of_other_formulas": [{"formula": "V2Ni21B6", "space_group": "Fm-3m", "share_of_atoms": 0.879, "formation_energy_eV_per_atom": -0.266, "structure_is_from": "the Materials Project"}, {"formula": "VNi3", "space_group": "I4/mmm", "share_of_atoms": 0.071, "formation_energy_eV_per_atom": -0.223, "structure_is_from": "the Materials Project"}, {"formula": "VB", "space_group": "Cmcm", "share_of_atoms": 0.05, "formation_energy_eV_per_atom": -0.917, "structure_is_from": "the Materials Project"}], "energy_above_that_mixture_meV_per_atom": -13}, "structure": {"cell": {"a": 10.363}, "sites": [["V", "4a", 0, 0, 0], ["V", "8c", 0.25, 0.25, 0.25], ["Ni", "32f", 0.3814, 0.3814, 0.3814], ["Ni", "48h", 0, 0.1701, 0.1701], ["B", "24e", 0.2689, 0, 0]], "relaxed_in": "r²SCAN", "before_relaxation": {"source": "a calculated one from the Materials Project", "space_group": "Fm-3m", "cell": {"a": 10.417}, "sites": [["V", "4a", 0, 0, 0], ["V", "8c", 0.25, 0.25, 0.25], ["Ni", "32f", 0.3816, 0.3816, 0.3816], ["Ni", "48h", 0, 0.1701, 0.1701], ["B", "24e", 0.2698, 0, 0]]}}, "notes_on_the_results": {"notes": ["The relaxed crystal is itself among the listed phases, one from the Materials Project, and the Materials Project or the COD lists a sample in its space group.", "The magnetic order is undecided, since the lowest states are too close to rank with confidence. DFT often gives a metal weak moments that the real one lacks, so this one's may not be real."]}, "run_times": {"relaxation_and_ground_state": ["r²SCAN single point, 2 runs (29 atoms): 22 s (6×6×6 k-mesh, light settings) and 37 s (3×3×3 k-mesh, spin-polarised) on 4 vCPUs (AMD EPYC).", "r²SCAN single point, 11 runs: from 12 s (29 atoms, 432 k-points) to 5.1 min (58 atoms, 108 k-points, spin-polarised, light settings) on 16 vCPUs (AMD EPYC), summing to 15 min.", "r²SCAN relaxation (29 atoms, 5×5×5 k-mesh, spin-polarised, 5 steps): 25 s on 16 vCPUs (AMD EPYC).", "r²SCAN single point with band energies (29 atoms, 432 k-points, bands at 47 k-points, spin-polarised): 45 s on 16 vCPUs (AMD EPYC).", "Together these used 4.3 vCPU-hours."]}}